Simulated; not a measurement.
{"fragment": "CNH", "formula": "CHN", "face": "Cu(111)", "about": "Part of a network of reactions for the thermal atomic layer deposition of Cu on itself. The slab was cut from the crystal at rev-vdW-DF2's lattice (a = 3.608 Å), and is 6.2 Å thick, with its lowest 50% of atoms held. In rev-vdW-DF2's tests of this slab with Cl, CO and an adatom, a finer k-mesh than the energies' moved an energy of adsorption by up to 0.02 eV (1.4%), a wider cell (where the site was the same) by 0.03 eV (2.2%), and more held layers by 0.04 eV (3.0%), where the percentages are of those energies' mean size.", "method": "Plane-wave PAW DFT. rev-vdW-DF2 made the structures and vibrations, from starts that learned potentials proposed, and r²SCAN+rVV10, optB88-vdW and RPBE are single points on those structures. optB88-vdW is close kin to rev-vdW-DF2, so their agreement shows little, and RPBE has no dispersion, so it binds large fragments too weakly. A star marks what is adsorbed. Each fragment is alone in its cell on a clean face, where a film that grows is crowded and rough. Energies are electronic, with no zero-point energy unless they say so. The slab is Cu64, with its lowest 32 atoms held, in a cell of 0.90 nm² by 22.5 Å, with a dipole correction. Its k-mesh is 2×2 shifted for structures and 4×4 shifted for energies, which are extrapolated from a Gaussian smearing of 0.2 eV. Each energy had a search for lower electronic states. rev-vdW-DF2's also tested for a magnet, and the other methods have spin only where it found one. Free molecules and solids were relaxed in rev-vdW-DF2 too, in cells and meshes of their own, and each method has one cutoff for them and the slab. Atoms count as bonded within 1.22 times the sum of their covalent radii plus 0.1 Å, and hollows of different stacking aren't told apart. Wavenumbers are with the slab held still, so by the reduced mass the stretch of a bond to one of its atoms is too low, by up to about half where that atom is much the lighter.", "search": "The learned potential PET-MAD relaxed 40 starts, which were made by docking it at random sites. It then tried 16 changes to the lowest. Another learned potential relaxed 96 more starts. DFT relaxed 5 of the proposed structures.", "known_errors": ["Against 9 binding energies of H, O and small molecules on Ru, Rh and Ir, derived from measurements, the mean absolute error was 0.33 eV (29% of the mean size) in rev-vdW-DF2, 0.49 (43%) in r²SCAN+rVV10, 0.33 (29%) in optB88-vdW and 0.29 (25%) in RPBE. In rev-vdW-DF2, all of them were too strong. RPBE's error is mostly that of NH₃ and two alkanes, which it binds too weakly or not at all. In rev-vdW-DF2, 7 differences between them of over 0.2 eV (0.61 on average) were 25% off, and 100% had the right sign. So rev-vdW-DF2 missed our pass mark (0.2 eV and 25%, with differences under 50% off and 85% right in sign). Trends between faces are barely tested. No measured case had a halogen, a precursor or a large ligand, or was on Mo or a compound.", "A random 75 early fragments were searched again, about three times as hard and from another seed. In rev-vdW-DF2 that found a state over 0.1 eV lower (3% of a mean formation energy) in 6 of them, by at most 0.8 eV. The larger ones among them had had about 50 to 65 starts on PET-MAD, where later ones have 112."], "formation_energy_eV": {"reaction": "CH4(g) + NH3(g) → CNH* + 3 H2(g)", "rev-vdW-DF2": 2.67, "r²SCAN+rVV10": 2.82, "optB88-vdW": 2.63, "RPBE": 3.2, "range": "0.57 eV, 20% of their mean size (0.19 eV without RPBE)", "signs": "agree"}, "in_rev-vdW-DF2": {"bonded": "C to 3 Cu", "bonds_to_the_slab_Å": {"C1–Cu(s)": [2.0, 2.03, 2.08]}, "own_bonds_Å": {"C1–N2": 1.22, "N2–H3": 1.02}, "bader_charge_e": -0.28, "bader_charges_e": {"C1": 0.49, "N2": -1.22, "H3": 0.45}, "work_function_eV": {"clean": 5.02, "with_it": 4.47}, "d_band_centre_of_the_bonded_atoms_when_clean_eV": -2.44, "largest_move_of_a_slab_atom_Å": 0.08, "wavenumbers_cm-1": "112 131 147 221 245 291 605 1741 3477", "poses_and_their_eV_above_it_on_the_structures_mesh": [["C to 3 Cu", 0.0], ["C to 1 Cu", 0.17]], "structure_Å": "C1 0.00 0.00 1.45; N2 -0.06 0.03 2.67; H3 0.20 0.74 3.36; Cu(s) -0.06 -1.44 0.07; Cu(s) -1.33 0.79 0.06; Cu(s) 1.24 0.80 0.05"}, "run_times": ["a search for a fragment's poses with the learned potential PET-MAD (67 atoms): 124 s on 16 vCPUs (AMD EPYC).", "relaxations with a learned potential, and not DFT (67 atoms): 15 s on one shared H100.", "rev-vdW-DF2 relaxation of a slab, 6 runs (64 to 67 atoms): 33 to 288 s each on 16 vCPUs (AMD EPYC, Intel Xeon).", "rev-vdW-DF2 single point on a slab, with a search for lower electronic states, 3 runs (64 to 67 atoms): 61 to 339 s each on 16 vCPUs (AMD EPYC, Intel Xeon).", "r²SCAN+rVV10 single point on a slab, with a search for lower electronic states, 2 runs (64 to 67 atoms): 156 to 270 s each on 16 vCPUs (AMD EPYC, Intel Xeon).", "optB88-vdW single point on a slab, with a search for lower electronic states, 2 runs (64 to 67 atoms): 51 to 57 s each on 16 vCPUs (AMD EPYC).", "RPBE single point on a slab, with a search for lower electronic states, 2 runs (64 to 67 atoms): 41 to 42 s each on 16 vCPUs (AMD EPYC).", "rev-vdW-DF2 force constants of an adsorbate by finite differences in the DFT code (67 atoms): 249 s on 16 vCPUs (AMD EPYC)."]}